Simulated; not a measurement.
{"formula": "TaNiRhPt", "space_group": "I-4m2", "property": "orbital make-up of the electronic states", "method": {"name": "r²SCAN, with Löwdin's projections of the states", "program": "our DFT code", "known_error": "In our tests on 61 crystals, our DFT code and VASP agreed within 0.05 eV on a centre and 1 point on a share nine times in ten, but another choice of orbitals often changes a share by 10 to 60% of itself, and typically moves a centre by 0.1 eV, or by 0.3 for an early metal's d and 0.7 for a metal's p."}, "notes": ["Our DFT code projects the states on free atoms' orbitals, made orthogonal by Löwdin's method, and our own script averages over energy, so counts and shares are approximate.", "A shell's centre is the mean energy of the middle 80% of its filled states, over all its element's atoms, and its marks are the means around their 10% and 90% points. Its count includes its share of the bonds, so a formally empty shell has one too.", "Energies are from the Fermi level, and states are counted down to −12 eV, or −17 for Ta 5d. A shell may have gaps between its marks, so its centre is a mean and needn't be a level. Weight in a distant band can pull a mark far out, and the centre too.", "Densities of states are of both spins, and are converged to about 5%, except beside narrow peaks and in dips. Those at the Fermi level are averaged over about 0.1 eV, so beside a steep edge they take in its tail.", "The rest of the states lies in shells that aren't named, such as most elements' outer s, or in no orbital, as between the atoms. Most metals' empty p shells aren't projected on, so their neighbours' counts and shares take in part of that weight.", "These states are calculated without spin–orbit coupling, which would split Pt 5d and Ta 5d."], "structure": {"cell": {"a": 3.865, "c": 7.581}, "sites": [["Ta", "2a", 0, 0, 0], ["Ni", "2b", 0, 0, 0.5], ["Rh", "2c", 0, 0.5, 0.25], ["Pt", "2d", 0, 0.5, 0.75]], "relaxed_in": "r²SCAN", "starting_structure": "a calculated one from the Alexandria database"}, "values": {"filled_shells": {"Ta 5d": {"electrons_per_atom": 3.8, "centre_eV": -3.29, "lower_mark_eV": -5.9, "upper_mark_eV": -0.8}, "Ni 3d": {"electrons_per_atom": 8.8, "centre_eV": -1.6, "lower_mark_eV": -3.6, "upper_mark_eV": -0.4}, "Rh 4d": {"electrons_per_atom": 8.3, "centre_eV": -2.87, "lower_mark_eV": -5.4, "upper_mark_eV": -0.8}, "Pt 5d": {"electrons_per_atom": 8.8, "centre_eV": -4.17, "lower_mark_eV": -5.8, "upper_mark_eV": -1.5}}, "states_at_the_fermi_level_per_eV_per_atom": 0.7, "mean_states_per_eV_per_atom_in_ranges_from_the_fermi_level": {"−1.5 to 0 eV": 1.38, "−0.3 to 0 eV": 0.91, "0 to 0.3 eV": 0.58, "0 to 1.5 eV": 0.45}, "shares_at_the_fermi_level_percent": {"Ni 3d": 36, "Rh 4d": 20, "Ta 5d": 17, "Pt 5d": 11, "the rest": 15}, "states_at_the_fermi_level_per_eV_per_atom_of_its_element": {"Ta 5d": 0.48, "Ni 3d": 1.02, "Rh 4d": 0.57, "Pt 5d": 0.31}}, "ground_state": {"method": "r²SCAN", "program": "our DFT code", "energy_above_hull_meV_per_atom": 31, "magnetic_order": "none"}, "notes_on_the_results": {"notes": ["Within 1.5 eV of the Fermi level the density of states, per eV and atom and averaged over about 0.1 eV, is highest (2.02) at −1.45 eV. Within 1.5 eV of the Fermi level it is lowest (0.33) at +0.80 eV."]}, "run_times": {"this_property": ["Our DFT code, r²SCAN single point with density of states (4 atoms, 10×10×10 k-mesh, 19×19×19 k-mesh for the density of states): 46 s on 4 vCPUs (AMD EPYC)."]}}